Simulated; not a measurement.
{"formula": "Ni2Ru3Ir6", "space_group": "P-1", "property": "plasma frequency and Fermi velocity", "method": {"name": "r²SCAN", "program": "The DFT code and BoltzTraP2 26.3.1", "known_error": "In our tests on 28 metals, its plasma frequencies missed the measured ones by 13% in the median and were mostly too high, most of all in the magnets Fe and FeSn, at 1.7 and 2.6 times the measured."}, "notes": ["The sums over the Fermi surface are at 300 K, without spin–orbit coupling. The plasma frequency is Drude's, unscreened. All electrons are taken to have one mean free path λ, which isn't calculated. Correlations that make electrons heavier are left out."], "caution": "Some of these results are doubtful; see the notes after them.", "values": {"plasma_frequency_eV": 4.32, "rms_fermi_velocity_1e5_m_per_s": 3.04, "resistivity_times_mean_free_path_1e-16_ohm_m2": 8.92, "lowest_plasma_frequency_eV": 3.97, "highest_plasma_frequency_eV": 4.6, "resistivity_times_mean_free_path_along_best_axis_1e-16_ohm_m2": 7.96, "resistivity_times_mean_free_path_along_worst_axis_1e-16_ohm_m2": 10.5}, "structure": {"cell": {"a": 4.643, "b": 5.946, "c": 5.953, "alpha": 107.23, "beta": 104.95, "gamma": 97.44}, "sites": [["Ni", "2i", 0.2677, 0.4515, 0.0869], ["Ru", "1a", 0, 0, 0], ["Ru", "2i", 0.0882, 0.8177, 0.3682], ["Ir", "2i", 0.1822, 0.6334, 0.7331], ["Ir", "2i", 0.363, 0.2734, 0.4504], ["Ir", "2i", 0.4555, 0.0929, 0.8161]], "relaxed_in": "r²SCAN", "starting_structure": "a calculated one from the Alexandria database"}, "ground_state": {"method": "r²SCAN", "program": "dft", "energy_above_hull_meV_per_atom": 58, "magnetic_order": "none"}, "notes_on_the_results": {"notes": ["The plasma frequency is 4.60 eV at 7° from [11−1], 4.37 at 23° from the normal to the bc plane and 3.97 at 11° from [011], with a root mean square of 4.32. On their own k-mesh, these sums have 1.04 states per eV and atom at the Fermi level.", "The resistivity times λ is 7.96 × 10⁻¹⁶ Ω m² at 12° from [11−1], 8.62 at 13° from the normal to the bc plane and 10.5 at 8° from [011], with a harmonic mean of 8.92.", "These figures aren't quite converged: between the two densest k-meshes that were used, the lowest, the middle and the highest plasma frequency differ by 0.10, 0.14 and 0.17 eV, and their root mean square by 3%.", "A check of the slopes at some points suggests that the interpolation makes the plasma frequency about 3% too low."]}, "run_times": {"this_property": ["r²SCAN single point with band energies, 30 runs (11 atoms, 324 k-points): from 18 s (bands at 704 k-points) to 86 s (bands at 992 k-points) on 16 vCPUs, summing to 23 min.", "BoltzTraP2, band interpolation and Boltzmann transport, 3 runs (11 atoms, 10 bands): from 4 s (246 irreducible k-points) to 13 s (1,964 irreducible k-points) on 4 vCPUs (AMD EPYC), summing to 22 s.", "BoltzTraP2, band interpolation and Boltzmann transport, 2 runs (11 atoms, 10 bands): 70 s (5,604 irreducible k-points) and 21 min (15,878 irreducible k-points) on 32 vCPUs.", "Together these used 18 vCPU-hours."]}}